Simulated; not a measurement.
{"what": "The least recoil energy that knocks HfCl off a surface, as in sputtering and in the ion step of plasma atomic layer etching", "surface": "bare amorphous HfO₂, then modified (O replaced by 2 Cl: 6 in the cell, or 5.0 per nm²)", "kick": "It's given to the group HfCl, led by its Hf, with ligands that it shared with its neighbours, along the outward normal. All its atoms get the same velocity, whereas a real collision usually hits one. Of a recoil of the Hf alone, only 83% would be the motion of the group as a whole, so its threshold could be quite different.", "series": "Other records change the material, its ending, the modifier, its coverage, the kicked atoms or the angle.", "method": "Born–Oppenheimer molecular dynamics in plane-wave PAW DFT, with r²SCAN in VASP, a cutoff of 400 eV and no dipole correction. It has Γ alone, Gaussian smearing of 0.08 eV, whose free energy it follows, and the PAW files Cl, H, Hf_pv and O.", "search": "The kicked atoms are given one common velocity, and the rest start still, at 0 K. Velocity Verlet moves them on VASP's forces, with no thermostat and a time step that keeps each move under about 0.1 Å. As bonds stretch, the electrons are solved again from spin-polarised starts, and a lower state is taken. A trial near the threshold then goes back to about where that state became the lower. The energy that it still gains is added to the outward motion of the kicked atoms and their ligands. A trial ends once the leading atom has turned back, or has come clear, with whatever it carries, by 2.5 Å more than the covalent radii's sum and at least 4 Å, or by 0.8 Å less once it's over the whole slab and pulled by under 0.2 eV/Å. One that does neither in 1.6 ps or 700 steps, or that nears the slab's next image, counts as not leaving. One that is clear counts as leaving if it has energy to spare. That is its kinetic energy along the normal, less the binding that remains and the numerical drift of the total energy, of which a hot molecule, or one with atoms that weren't kicked, is charged only its rise's share. The binding comes from the slab and the fragment calculated apart, each neutral and as it stands. Kicks are tried until one that takes it off and one that doesn't lie within 6%. That assumes that a stronger kick never does less, which can fail where the atom runs into others or can take them with it. Where that seemed likely, a weaker kick was tried too.", "limits": "This is one site and one direction, and counts only the first flight. What leaves is taken to be neutral, and the electrons stay in their lowest state that was found. Their total spin is free to change, which a real flight may be too quick for, and would then cost more. There are no vibrations, which would spread the threshold, and no spin–orbit coupling, which would lower it for a heavy open-shell atom. It isn't the ion energy at which sputtering begins, since an ion passes on only part of its energy, and that has to be turned outwards.", "check_against_measurements": "Three thresholds in r²SCAN were checked against electron-beam damage. A threshold's largest part is the energy to free an atom, which was checked by 24 elements' cohesive energies, without zero-point or spin–orbit terms. In r²SCAN those are a mean of 0.36 eV (6%) off, and the differences between elements 0.51 eV (25%), of which 94% have the right sign. The three thresholds meet the marks that were set beforehand, and those differences miss theirs, of 20%. Neither check has a surface of this sort, so it's unchecked.", "slab": "Hf₂₈Cl₁₂H₆O₅₃, over 119 Å². The slab was cut from a glass that the learned potential PET-MAD-S 1.6 quenched from the melt, and that r²SCAN+rVV10 relaxed to zero stress. Its lower part is held, and carries three split water molecules. That potential placed the water, and annealed the slab, and r²SCAN+rVV10 then chose among several forms. Of the surface before its modification: This is one patch of 1.2 nm² of one glass, whose sites differ from each other and from other patches'. The modified layer is the lowest, in r²SCAN+rVV10 in our DFT code, of those that learned potentials proposed after 11,394 trial structures. A plasma leaves a layer that is less ordered, and often thicker. Its lattice is r²SCAN+rVV10's, from our DFT code. Its free atoms were relaxed in r²SCAN in VASP, to a largest force of 0.04 eV/Å.", "threshold_in_r²SCAN": {"eV": 16.3, "between_eV": [15.9, 16.77], "found": "as the middle of those two kicks, to within 2.7%", "the_Hf_leaves_just_above_it_as": "HfCl₂O"}, "the_kicked_atoms": {"about": "In r²SCAN, before the kick. Bonds are judged by distance, up to 1.25 times the covalent radii's sum, but none is counted between a compound's cations, and only one for an H on a non-metal. Bader's charges scatter by about 0.1 e between like atoms.", "kicked_mass_Da": 213.9, "depth_of_the_Hf_under_the_highest_atom_Å": 5.04, "bonds_to_the_rest_Å": {"Hf–O": [2.04, 2.05, 2.05, 2.16, 2.17], "Hf–Cl": [2.95, 3.33], "Cl–Hf": [2.61]}, "bonds_within_the_group_Å": {"Hf–Cl": [2.55]}, "in_the_way": "Going straight, a kicked Hf would pass 2.50 Å from Cl 95. They're 2.95 Å apart at rest, and their covalent radii sum to 2.77. That atom is carried off too.", "Bader_charges_e": {"the_kicked_Hf": 2.59, "the_whole_group": 1.94, "mean_of_the_atoms_that_hold_it": {"Cl": -0.69, "Hf": 2.54, "O": -1.28}}, "the_slab's_gap_on_these_k_points_eV": 4.23}, "frozen_removal_energy": {"about": "The energy to take the kicked atoms far away with every atom frozen, theirs and the slab's, as single points on the r²SCAN structure. The slab and the free atoms are each neutral, and each the lowest that a few starting spins led to. The other methods start from r²SCAN's electronic states, and only rVV10 has long-range dispersion. Nothing relaxes, so it's more than a desorption energy.", "eV": {"r²SCAN": 20.45, "r²SCAN+rVV10": 20.97, "PBEsol": 20.13, "RPBE": 17.57, "HSE06": 20.49}, "the_methods": "agree that it costs energy", "spread_eV": 3.4, "spread_%_of_r²SCAN's": 16.6, "moments_in_r²SCAN_μB": {"free HfCl": 1, "the slab that is left": 3.0}}, "trials_in_r²SCAN": [{"kick_eV": 15.9, "outcome": "the Hf turned back", "after_fs": 1179, "steps_calculated": 401, "highest_rise_of_the_group's_centre_Å": 7.68, "drift_of_the_total_energy_%_of_the_kick": 13.0}, {"kick_eV": 16.77, "outcome": "HfCl₂O leaves", "after_fs": 861, "steps_calculated": 296, "highest_rise_of_the_group's_centre_Å": 9.31, "binding_that_remains_eV": 0.01, "spare_eV": 0.03, "drift_of_the_total_energy_%_of_the_kick": 9.5}, {"kick_eV": 17.69, "outcome": "HfCl₂O leaves", "after_fs": 512, "steps_calculated": 183, "highest_rise_of_the_group's_centre_Å": 7.96, "binding_that_remains_eV": 0.06, "spare_eV": 0.35, "drift_of_the_total_energy_%_of_the_kick": 6.5}, {"kick_eV": 24.49, "outcome": "HfCl₂O leaves", "after_fs": 318, "steps_calculated": 146, "highest_rise_of_the_group's_centre_Å": 7.94, "binding_that_remains_eV": -0.01, "spare_eV": 4.02, "drift_of_the_total_energy_%_of_the_kick": 3.0}, {"kick_eV": 28.93, "outcome": "HfCl₂O leaves", "after_fs": 279, "steps_calculated": 149, "highest_rise_of_the_group's_centre_Å": 8.14, "kinetic_energy_along_the_normal_eV": 6.84, "binding_that_remains_eV": 0.07, "spare_eV": 6.31, "drift_of_the_total_energy_%_of_the_kick": 2.6}], "the_slowest_flight_that_left": {"about": "In r²SCAN, after the kick of 16.77 eV. The rise, the kinetic energy and the pull are along the normal, for the centre of mass of the kicked atoms with any ligands that hung on them, less any that have broken away. Their moment is that within the PAW spheres, which hold only part of it.", "columns": ["fs", "rise_Å", "kinetic_energy_eV", "the_cell's_potential_energy_eV", "pull_back_eV_per_Å", "moment_μB"], "rows": [[14.61, 0.56, 15.08, 1.48, 4.7, 0.0], [29.48, 1.08, 12.46, 2.88, 5.06, 0.0], [44.91, 1.57, 9.98, 4.28, 4.98, 0.0], [62.27, 2.06, 7.69, 6.4, 4.37, 0.0], [81.24, 2.53, 6.02, 7.13, 2.29, 0.0], [102.44, 3.01, 5.51, 8.05, 1.06, 0.0], [126.44, 3.52, 4.34, 9.46, 2.64, 0.0], [153.44, 4.01, 2.97, 9.45, 4.2, 0.0], [189.44, 4.51, 1.93, 10.43, 0.01, 0.0], [228.44, 5.0, 1.73, 10.51, 0.71, 0.0], [276.5, 5.53, 1.14, 11.19, 0.21, 0.0], [324.31, 6.03, 1.31, 10.81, 0.37, 0.0], [375.31, 6.52, 0.74, 12.02, 0.61, 0.0], [432.01, 7.0, 0.76, 12.05, 2.2, 0.0], [516.0, 7.52, 0.35, 12.29, -0.63, 0.0], [621.0, 8.01, 0.15, 12.29, -0.74, 0.0], [744.0, 8.51, 0.61, 12.46, -0.07, 0.0], [816.0, 9.01, 0.46, 11.98, 1.62, 0.0]], "hardest_pull_eV_per_Å": 5.08, "at_a_rise_of_Å": 0.91, "as_HfCl₂O_comes_clear": {"angle_from_the_normal_deg": 46, "kinetic_energy_of_its_sideways_motion_eV": 0.64, "kinetic_energy_of_its_rotation_and_vibration_eV": 0.74, "kinetic_energy_of_the_slab_eV": 3.61, "largest_move_of_an_atom_of_the_slab_Å": 2.36}}, "tests_of_the_method": {"The frozen removal energy in r²SCAN on a shifted 2×2 mesh": {"eV": 20.46, "difference_eV": 0.01, "difference_%": 0.1}}, "structure": {"about": "In Å, with atoms counted from 0.", "cell": [[11.045, 0.0, 0.0], [-0.301, 10.819, 0.0], [0.0, 0.0, 28.2]], "symbols": ["O", "O", "O", "Hf", "Hf", "O", "O", "O", "Hf", "O", "Hf", "Hf", "O", "O", "O", "O", "O", "Hf", "O", "Hf", "Hf", "O", "O", "O", "O", "O", "O", "Hf", "O", "O", "Hf", "O", "Hf", "Hf", "O", "Hf", "O", "O", "O", "Hf", "O", "H", "H", "O", "H", "H", "O", "H", "H", "O", "Hf", "O", "O", "O", "O", "Hf", "Hf", "O", "O", "Hf", "O", "O", "Hf", "O", "O", "O", "O", "Hf", "O", "Hf", "O", "Hf", "O", "O", "O", "O", "Hf", "Hf", "Hf", "Hf", "O", "O", "Hf", "O", "Hf", "O", "O", "Cl", "Cl", "Cl", "Cl", "Cl", "Cl", "Cl", "Cl", "Cl", "Cl", "Cl", "Cl"], "positions": [[4.261, 1.958, 4.916], [9.528, 8.735, 4.066], [10.165, 4.413, 4.75], [1.026, 4.792, 4.981], [-0.088, 9.996, 4.558], [4.146, 7.474, 2.655], [6.901, 8.256, 4.61], [1.971, 3.436, 3.627], [3.057, 7.979, 4.209], [5.046, 4.194, 6.951], [2.333, 1.742, 4.914], [5.618, 2.347, 6.356], [9.872, 0.572, 5.287], [7.57, 2.533, 5.751], [1.544, 9.102, 3.87], [0.983, 5.385, 6.872], [2.018, 6.307, 4.3], [8.725, 8.243, 5.782], [9.403, 6.454, 6.39], [8.717, 4.309, 6.109], [5.617, 9.168, 6.042], [10.53, 9.066, 6.431], [4.279, 2.08, 8.061], [5.564, 0.263, 6.567], [1.72, 0.124, 5.932], [3.958, 7.954, 6.117], [6.887, 7.56, 6.973], [8.797, 1.012, 6.78], [7.66, 9.826, 6.836], [9.74, 2.813, 7.216], [-0.152, 6.857, 7.828], [7.726, 4.499, 7.956], [0.732, 10.249, 7.7], [0.517, 3.438, 7.92], [1.548, 3.061, 6.13], [6.206, 5.764, 7.69], [1.466, 8.172, 7.661], [6.846, 1.814, 8.203], [5.192, 9.052, 8.168], [3.387, 7.977, 8.179], [6.962, 5.309, 5.578], [6.879, 6.044, 4.958], [6.892, 8.544, 3.691], [1.034, 0.885, 3.479], [0.503, 1.544, 3.021], [2.618, 3.776, 3.006], [4.565, 9.685, 4.312], [4.377, 10.627, 4.22], [3.936, 6.808, 2.0], [4.188, 6.144, 8.336], [4.05, 3.936, 8.805], [9.371, 8.087, 8.752], [9.987, 0.177, 8.24], [10.371, 5.084, 8.713], [2.827, 10.202, 8.578], [5.172, 0.311, 8.654], [7.347, 8.689, 8.801], [1.022, 1.465, 8.309], [3.852, 2.929, 10.681], [7.536, 3.102, 9.523], [0.026, 3.13, 10.03], [0.248, 7.01, 10.082], [4.888, 1.798, 11.932], [6.681, 6.876, 9.499], [0.442, 9.892, 9.715], [4.4, 0.338, 10.595], [6.628, 10.469, 9.525], [10.797, 1.07, 9.952], [8.273, 4.714, 10.739], [10.323, 5.006, 10.727], [8.877, 1.743, 10.172], [2.285, 10.184, 10.668], [2.13, 3.999, 9.141], [6.516, 1.903, 10.871], [8.047, 8.964, 10.743], [2.844, 8.183, 10.23], [10.053, 8.697, 10.682], [6.569, 5.734, 11.146], [7.667, 11.005, 11.133], [1.318, -1.543, 14.241], [9.676, 10.632, 11.368], [1.203, 5.109, 11.478], [1.879, 3.199, 11.14], [0.907, 8.842, 12.043], [1.796, 7.037, 11.491], [5.862, 4.396, 9.666], [1.609, 1.175, 11.006], [2.98, 2.792, 13.409], [3.983, 5.761, 11.415], [6.753, 0.271, 13.27], [-1.426, 6.83, 12.392], [2.507, -3.849, 13.94], [-0.533, -2.556, 15.196], [6.393, 7.364, 12.839], [3.558, -0.552, 13.068], [-0.617, 3.359, 12.706], [11.111, 11.377, 14.137], [6.119, 3.892, 12.964], [2.588, -1.28, 16.176]], "held_atoms": [0, 1, 2, 3, 4, 5, 6, 7, 8, 9, 10, 11, 12, 13, 14, 15, 16, 17, 18, 19, 20, 21, 22, 23, 24, 25, 26, 27, 28, 29, 30, 31, 32, 33, 34, 35, 36, 37, 38, 39, 40, 41, 42, 43, 44, 45, 46, 47, 48], "kicked_atoms": [82, 87], "direction_of_the_kick": [0, 0, 1], "moves_of_over_0.2_Å_by_the_end_of_the_trial_at_16.77_eV": {"Hf 50": [-0.18, 0.16, -0.03], "O 57": [0.14, 0.15, 0.08], "O 58": [-3.73, -3.57, 11.8], "O 60": [-0.24, 0.04, -0.01], "Hf 62": [0.18, -0.61, 0.26], "O 64": [0.01, -0.25, -0.02], "Hf 67": [0.28, 0.07, 0.16], "O 72": [-0.11, 0.21, -0.12], "Hf 77": [-0.11, -0.21, -0.14], "Hf 78": [0.16, 0.06, -0.16], "Hf 79": [0.01, -0.17, -0.27], "O 81": [-0.21, 0.24, 0.3], "Hf 82": [-0.58, -4.22, 10.08], "O 83": [0.12, -0.19, -0.13], "O 86": [0.12, -0.29, 0.24], "Cl 87": [-1.59, -2.97, 5.43], "Cl 88": [-0.15, -0.58, -0.25], "Cl 89": [0.25, -0.23, -0.09], "Cl 90": [-0.22, -0.15, 0.1], "Cl 91": [0.4, -0.13, -0.03], "Cl 93": [-0.31, -1.83, 0.48], "Cl 94": [0.29, -0.39, -0.18], "Cl 95": [3.94, -4.04, 9.37], "Cl 96": [0.39, -0.1, -0.01], "Cl 97": [-1.94, -1.17, 0.68], "Cl 98": [0.38, -0.13, -0.52]}}, "run_times": ["r²SCAN relaxation in VASP (99 atoms): 951 s on 16 vCPUs (Intel Xeon).", "single point in VASP (r²SCAN), 8 runs (95 to 99 atoms): 194 to 1,741 s each on 16 vCPUs (AMD EPYC, Intel Xeon).", "single points of a free atom or molecule in VASP, in several spin states (r²SCAN), 5 runs (2 to 4 atoms): 119 to 185 s each on 16 vCPUs (AMD EPYC, Intel Xeon).", "a leg of a r²SCAN trajectory in VASP, 30 runs (99 atoms): 1,354 to 5,242 s each on 16 vCPUs (AMD EPYC, Intel Xeon).", "single points in VASP (r²SCAN, r²SCAN+rVV10, PBEsol, RPBE), 2 runs (97 to 99 atoms): 281 to 1,955 s each on 16 vCPUs (AMD EPYC).", "single points of a free atom or molecule in VASP, in several spin states (r²SCAN, r²SCAN+rVV10, PBEsol, RPBE) (2 atoms): 164 s on 16 vCPUs (AMD EPYC).", "r²SCAN single point in VASP, with Bader's charges by critic2 (99 atoms): 180 s on 16 vCPUs (Intel Xeon).", "single points in VASP (r²SCAN, HSE06), 2 runs (97 to 99 atoms): 1,295 to 3,348 s each on 16 vCPUs (AMD EPYC, Intel Xeon).", "single points of a free atom or molecule in VASP, in several spin states (r²SCAN, HSE06) (2 atoms): 192 s on 16 vCPUs (AMD EPYC)."]}